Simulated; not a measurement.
{"formula": "SrPdZrTe3", "space_group": "P2_1/m", "property": "orbital make-up of the electronic states", "method": {"name": "r²SCAN+rVV10, with Löwdin's projections of the states", "program": "our DFT code", "known_error": "In our tests on 61 crystals, our DFT code and VASP agreed within 0.05 eV on a centre and 1 point on a share nine times in ten, but another choice of orbitals often changes a share by 10 to 60% of itself, and typically moves a centre by 0.1 eV, or by 0.3 for an early metal's d and 0.7 for a metal's p."}, "notes": ["Our DFT code projects the states on free atoms' orbitals, made orthogonal by Löwdin's method, and our own script averages over energy, so counts and shares are approximate.", "A shell's centre is the mean energy of the middle 80% of its filled states, over all its element's atoms, and its marks are the means around their 10% and 90% points. Its count includes its share of the bonds, so a formally empty shell has one too.", "Energies are from the Fermi level, and states are counted down to −12 eV, or −17 for Zr 4d, Te 5s and Te 5p. A shell may have gaps between its marks, so its centre is a mean and needn't be a level. Weight in a distant band can pull a mark far out, and the centre too.", "Densities of states are of both spins, and are converged to about 5%, except beside narrow peaks and in dips. Those at the Fermi level are averaged over about 0.1 eV, so beside a steep edge they take in its tail.", "The rest of the states lies in shells that aren't named, such as most elements' outer s, or in no orbital, as between the atoms. Most metals' empty p shells aren't projected on, so their neighbours' counts and shares take in part of that weight.", "The empty d shell of Sr is projected on for the shares, and not for the counts.", "The d shell of Sr is wide enough to take in part of the neighbours' states, so its weight at the Fermi level can be too high.", "These states are calculated without spin–orbit coupling, which would split Te 5p."], "caution": "The crystal's structure or ground state is in some doubt; see the notes after the results.", "values": {"filled_shells": {"Pd 4d": {"electrons_per_atom": 9.4, "centre_eV": -2.85, "lower_mark_eV": -4.6, "upper_mark_eV": -1.2}, "Zr 4d": {"electrons_per_atom": 2.9, "centre_eV": -3.09, "lower_mark_eV": null, "upper_mark_eV": -1.2}, "Te 5s": {"electrons_per_atom": 1.8, "centre_eV": -11.75, "lower_mark_eV": -12.3, "upper_mark_eV": -9.5}, "Te 5p": {"electrons_per_atom": 4.7, "centre_eV": -3.36, "lower_mark_eV": -5.1, "upper_mark_eV": -1.3}}, "states_at_the_fermi_level_per_eV_per_atom": 0.1, "mean_states_per_eV_per_atom_in_ranges_from_the_fermi_level": {"−1.5 to 0 eV": 0.43, "−0.3 to 0 eV": 0.11, "0 to 0.3 eV": 0.1, "0 to 1.5 eV": 0.51}, "shares_at_the_fermi_level_percent": {"Te 5p": 35, "Zr 4d": 31, "Pd 4d": 23, "Sr 4d": 7, "the rest": 3}, "states_at_the_fermi_level_per_eV_per_atom_of_its_element": {"Sr 4d": 0.045, "Pd 4d": 0.14, "Zr 4d": 0.19, "Te 5s": 0.001, "Te 5p": 0.071}}, "structure": {"cell": {"a": 8.083, "b": 4.152, "c": 10.407, "beta": 107.8}, "sites": [["Sr", "2e", 0.246, 0.25, 0.2024], ["Pd", "2e", 0.4144, 0.25, 0.8915], ["Zr", "2e", 0.7915, 0.25, 0.3161], ["Te", "2e", 0.4355, 0.25, 0.641], ["Te", "2e", 0.7751, 0.25, 0.045], ["Te", "2e", 0.9302, 0.25, 0.6253]], "relaxed_in": "r²SCAN+rVV10", "starting_structure": "a calculated one from the Alexandria database"}, "ground_state": {"method": "r²SCAN+rVV10", "program": "our DFT code", "energy_above_hull_meV_per_atom": 25, "magnetic_order": "none"}, "notes_on_the_results": {"notes": ["Part of Zr 4d lies far down, among the s bands, which pull its lower mark down to −7.5 eV, so that isn't given as a value.", "Within 1.5 eV of the Fermi level the density of states, per eV and atom and averaged over about 0.1 eV, is highest (1.12) at +1.20 eV. Within 1.5 eV of the Fermi level it is lowest (0.088) at +0.05 eV.", "The remaining notes are on the crystal's structure and ground state.", "The ground state's bands, in r²SCAN+rVV10, touch or overlap only slightly, and that functional can close a real gap."]}, "run_times": {"this_property": ["Our DFT code, r²SCAN+rVV10 single point with density of states, 2 runs (12 atoms, 180 k-points, 1,008-point k-mesh for the density of states): 65 to 76 s each on 16 vCPUs (AMD EPYC).", "Of these, the runs added for the analysis of the shells (methods run: r²SCAN+rVV10) used 20 vCPU-minutes.", "Of these, the runs added for the analysis of the Fermi level (methods run: r²SCAN+rVV10) used 17 vCPU-minutes.", "A calculation may also rest on runs that weren't added for it."]}}